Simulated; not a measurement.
{"formula": "Pd3Au2Al2", "space_group": "C2/m", "property": "plasma frequency and Fermi velocity", "method": {"name": "r²SCAN", "program": "The DFT code and BoltzTraP2 26.3.1", "known_error": "In our tests on 28 metals, its plasma frequencies missed the measured ones by 13% in the median and were mostly too high, most of all in the magnets Fe and FeSn, at 1.7 and 2.6 times the measured."}, "notes": ["BoltzTraP2 interpolated the bands from 514 irreducible k-points. The sums over the Fermi surface are at 300 K, without spin–orbit coupling. The plasma frequency is Drude's, unscreened. All electrons are taken to have one mean free path λ, which isn't calculated. Correlations that make electrons heavier are left out."], "structure": {"cell": {"a": 8.822, "b": 3.854, "c": 6.603, "beta": 104.42}, "sites": [["Pd", "2a", 0, 0, 0], ["Pd", "4i", 0.1317, 0, 0.4308], ["Au", "4i", 0.3866, 0, 0.2376], ["Al", "4i", 0.3191, 0, 0.8028]], "relaxed_in": "r²SCAN", "starting_structure": "a calculated one from the Alexandria database"}, "values": {"plasma_frequency_eV": 6.15, "rms_fermi_velocity_1e5_m_per_s": 8.56, "resistivity_times_mean_free_path_1e-16_ohm_m2": 11.4, "lowest_plasma_frequency_eV": 5.21, "highest_plasma_frequency_eV": 6.66, "resistivity_times_mean_free_path_along_best_axis_1e-16_ohm_m2": 9.62, "resistivity_times_mean_free_path_along_worst_axis_1e-16_ohm_m2": 15.5}, "ground_state": {"method": "r²SCAN", "program": "dft", "energy_above_hull_meV_per_atom": 77, "magnetic_order": "none"}, "notes_on_the_results": {"notes": ["The plasma frequency is 6.66 eV at 7° from the normal to the bc plane, 6.49 along b and 5.21 at 7° from c, with a root mean square of 6.15. On their own k-mesh, these sums have 0.31 states per eV and atom at the Fermi level.", "The resistivity times λ is 9.62 × 10⁻¹⁶ Ω m² at 6° from a, 10.5 along b and 15.5 at 6° from the normal to the ab plane, with a harmonic mean of 11.4."]}, "run_times": {"this_property": ["r²SCAN single point with band energies, 3 runs (7 atoms, 400 k-points): from 9 s (bands at 514 k-points) to 13 s (bands at 199 k-points) on 16 vCPUs (AMD EPYC), summing to 32 s.", "BoltzTraP2, band interpolation and Boltzmann transport, 2 runs (7 atoms, 4 bands): 8 s (199 irreducible k-points) and 11 s (514 irreducible k-points) on 4 vCPUs (AMD EPYC).", "Together these used 9.8 vCPU-minutes."]}}